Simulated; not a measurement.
{"formula": "BaGa2Ge2O8", "space_group": "P2_1/c", "property": "the electronic and static permittivities, Born charges and optical vibrations at Γ", "method": {"name": "the dielectric response, starting from the crystal as relaxed in HSEsol", "program": "our DFT code", "run_in": "HSEsol", "as_run": ["Our DFT code calculated the response to a field and the vibrations at Γ by perturbation theory in HSEsol, for the relaxed crystal. The force constants come from a coarser k-mesh than usual, and are corrected by the change that r²SCAN shows between the two."], "by_quantity": ["birefringence: HSEsol, of the electrons alone, at long wavelengths; in size", "refractive index: HSEsol, of the electrons alone, at long wavelengths"], "in_general": "Perturbation theory gives the electronic permittivity and, except in most magnets, the Born charges. Where it can't take the ground state's functional, another stands in. Harmonic vibrations give the ions' part. Against measurements, r²SCAN's electronic permittivity was typically 5% off (HSE06's 2%), at worst 31% high or 66% low, and the top frequency 3%. Across 120 crystals, r²SCAN's static permittivity was typically 4% off below 20, and 21% above. Our DFT code gives the electrons' response and force constants. A repeat uses VASP. Our own scripts take slopes where runs give only forces or Berry phases, impose symmetry and sum rules, find the modes, and apply Gonze and Lee's formulas."}, "notes": ["Our DFT code calculated the response to a field and the vibrations at Γ by perturbation theory in HSEsol, for the relaxed crystal. The force constants come from a coarser k-mesh than usual, and are corrected by the change that r²SCAN shows between the two."], "structure": {"cell": {"a": 8.714, "b": 9.875, "c": 9.336, "beta": 90.38}, "sites": [["Ba", "4e", 0.2498, 0.087, 0.1085], ["Ga", "4e", 0.0699, 0.692, 0.0612], ["Ga", "4e", 0.4332, 0.0795, 0.7287], ["Ge", "4e", 0.0626, 0.083, 0.7355], ["Ge", "4e", 0.4395, 0.6963, 0.0647], ["O", "4e", 0.0088, 0.0764, 0.3047], ["O", "4e", 0.0583, 0.6333, 0.6256], ["O", "4e", 0.0627, 0.1928, 0.5914], ["O", "4e", 0.2449, 0.0847, 0.8137], ["O", "4e", 0.2606, 0.6422, 0.0103], ["O", "4e", 0.4312, 0.1927, 0.5766], ["O", "4e", 0.4409, 0.6362, 0.6243], ["O", "4e", 0.4891, 0.0887, 0.302]], "relaxed_in": "HSEsol", "starting_structure": "a measured one from the Crystallography Open Database"}, "values": {"electronic_permittivity": 2.77, "static_permittivity": 7.1, "refractive_index": 1.664, "birefringence": 0.022, "lowest_optical_vibration_at_Γ_in_cm⁻¹": 52, "highest_vibration_at_Γ_without_the_longitudinal_shift_in_cm⁻¹": 915, "highest_vibration_at_Γ_with_the_longitudinal_shift_in_cm⁻¹": 934}, "notes_on_the_results": {"notes": ["Electronic permittivity ε∞, with the ions held: 2.80 along b, and from 2.73 to 2.78 in the plane of a and c, with a mean of 2.77. Well below the gap and above the vibrations, the mean gives a refractive index of 1.664, and the birefringence is 0.022.", "Born charges in e, as means over directions, with their range over an element's sites: Ba +2.71, Ga +2.75 to +2.80, Ge +3.13 to +3.19, O −1.86 to −1.72.", "Static permittivity, with the ions free and the cell held: 6.87 along b, and from 7.18 to 7.27 in the plane of a and c, with a mean of 7.10. Of the 4.33 that the ions add to the mean, 0.41 comes from the vibration at 103 cm⁻¹ (kinetic energy 56% Ba, 16% Ge, 15% Ga and 13% O) and 0.38 from that at 82 cm⁻¹ (74% Ba and 14% O). The lowest vibration that adds 0.1 or more is at 52 cm⁻¹ (38% O, 28% Ge and 27% Ga), and adds 0.25. The polar vibrations' mean frequency, weighted by what each adds and taken over inverse squares, is 124 cm⁻¹.", "Optical vibrations at Γ, without the longitudinal shift, run from 52 to 915 cm⁻¹, and number 153. The lowest one's kinetic energy is 38% O, 28% Ge and 27% Ga, and the highest one's 91% O. With the field that a long polar wave brings, the highest frequency in any direction is 934 cm⁻¹."]}, "run_times": {"this_calculation": ["Our DFT code, HSEsol DFPT Γ-point phonons with their ground state (52 atoms, 4 k-points): 1.7 h on 32 vCPUs (AMD EPYC).", "Our DFT code, r²SCAN DFPT Γ-point phonons with their ground state, 2 runs (52 atoms): 2.1 min (4 k-points) and 6.0 min (16 k-points) on 16 vCPUs (Intel Xeon).", "Our DFT code, HSEsol single point (52 atoms, 4 k-points): 6.3 min on 16 vCPUs (Intel Xeon).", "Our DFT code, HSEsol DFPT permittivity and Born charges with their ground state (52 atoms, 4 k-points): 29 min on 32 vCPUs (Intel Xeon).", "Together these used 73 vCPU-hours."]}}